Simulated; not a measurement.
{"series": "on hydroxylated monoclinic HfO₂(-111), with 2.3 terminal OH and 2.3 bridging OH per nm²: first a precursor of Hf binds at O–H and loses NMe₂ as HNMe₂; then the grafted group loses NMe₂ as HNMe₂ to another O–H; and in this step the grafted group loses NMe₂ as HNMe₂ to another O–H", "what_changes": "the rest of the precursor", "about": "These values are gathered from the members' own records, and the series may have further members that aren't given here. A pair of members is compared in the methods that have both. The methods disagree on it if two put it in opposite orders, each by more than any stated margin, and it's otherwise too close to tell if one is within that margin. Signs are counted likewise. A percentage is null where the mean size is within the margin. Agreement between methods doesn't show that they're right.", "quantities": [{"quantity": "the barrier from the lowest earlier minimum on the surface to the saddle, in eV", "methods_and_checks": ["Plane-wave PAW DFT on slabs in the DFT code, with no zero-point terms. A learned potential proposed the structures, r²SCAN+rVV10 converged them, and any other method is a single point on those. This sort of step missed our check against measurements. Against 4 measured apparent activation energies, of silanes with silica's OH and of water with Al–CH₃, with zero-point terms added, r²SCAN+rVV10 was off by 0.27 eV on average (31% of their mean size), and too low in 2. On the same structures the error was 0.26 eV (30%) in HSE06-D3(BJ), 0.28 eV (33%) in rev-vdW-DF2, 0.48 eV (56%) in RPBE. Of 5 differences over 0.3 eV between those cases, r²SCAN+rVV10 had the right sign in 3, and was off by 0.45 eV (55%) on average. One reference was measured in supercritical CO₂, and one is our slope through two measured rates. No barrier of a metal precursor, or on a nitride, was checked. As a rough test of energies, one molecule's ligand exchanges in r²SCAN+rVV10 released this share of a whole cycle's measured heat, which includes the film's condensation: 72% for Al₂O₃. RPBE has no dispersion term, so can put a state that dispersion binds, as it does a large adsorbed molecule, far too high. The methods' agreement is therefore also counted without it."], "members": [{"member": "Hf(NMe₂)₄", "note": "Its own record lists a doubt. Its largest rise ends at a product far above its lowest.", "r²SCAN+rVV10": 0.74, "HSE06-D3(BJ)": 0.74, "rev-vdW-DF2": 0.7, "RPBE": 0.82, "ωB97M-V": 0.9}, {"member": "HfCp(NMe₂)₃", "r²SCAN+rVV10": 1.35, "HSE06-D3(BJ)": 1.43, "rev-vdW-DF2": 1.31, "RPBE": 1.42, "ωB97M-V": 1.52}], "agreement": {"margin": 0.03, "all methods but RPBE": {"on_each_member's_sign": {"agree": 2, "disagree": 0}, "on_each_pair's_order": {"agree": 1, "disagree": 0}}, "all methods": {"on_each_member's_sign": {"agree": 2, "disagree": 0}, "on_each_pair's_order": {"agree": 1, "disagree": 0}}, "HSE06-D3(BJ) against r²SCAN+rVV10": {"on_each_member's_sign": {"agree": 2, "disagree": 0}, "on_each_pair's_order": {"agree": 1, "disagree": 0}, "mean_difference": 0.04, "mean_absolute_difference_as_percent_of_the_mean_size": 3.8, "mean_absolute_difference_in_changes_between_members_as_percent_of_their_mean_size": 13.1}, "rev-vdW-DF2 against r²SCAN+rVV10": {"on_each_member's_sign": {"agree": 2, "disagree": 0}, "on_each_pair's_order": {"agree": 1, "disagree": 0}, "mean_difference": -0.04, "mean_absolute_difference_as_percent_of_the_mean_size": 3.8, "mean_absolute_difference_in_changes_between_members_as_percent_of_their_mean_size": 0.0}, "ωB97M-V against r²SCAN+rVV10": {"on_each_member's_sign": {"agree": 2, "disagree": 0}, "on_each_pair's_order": {"agree": 1, "disagree": 0}, "mean_difference": 0.165, "mean_absolute_difference_as_percent_of_the_mean_size": 15.8, "mean_absolute_difference_in_changes_between_members_as_percent_of_their_mean_size": 1.6}, "RPBE against r²SCAN+rVV10": {"on_each_member's_sign": {"agree": 2, "disagree": 0}, "on_each_pair's_order": {"agree": 1, "disagree": 0}, "mean_difference": 0.075, "mean_absolute_difference_as_percent_of_the_mean_size": 7.2, "mean_absolute_difference_in_changes_between_members_as_percent_of_their_mean_size": 1.6}}}, {"quantity": "the largest rise on the whole way from the reactants to the products, any desorption included, in eV", "methods_and_checks": ["Plane-wave PAW DFT on slabs in the DFT code, with no zero-point terms. A learned potential proposed the structures, r²SCAN+rVV10 converged them, and any other method is a single point on those. This sort of step missed our check against measurements. Against 4 measured apparent activation energies, of silanes with silica's OH and of water with Al–CH₃, with zero-point terms added, r²SCAN+rVV10 was off by 0.27 eV on average (31% of their mean size), and too low in 2. On the same structures the error was 0.26 eV (30%) in HSE06-D3(BJ), 0.28 eV (33%) in rev-vdW-DF2, 0.48 eV (56%) in RPBE. Of 5 differences over 0.3 eV between those cases, r²SCAN+rVV10 had the right sign in 3, and was off by 0.45 eV (55%) on average. One reference was measured in supercritical CO₂, and one is our slope through two measured rates. No barrier of a metal precursor, or on a nitride, was checked. As a rough test of energies, one molecule's ligand exchanges in r²SCAN+rVV10 released this share of a whole cycle's measured heat, which includes the film's condensation: 72% for Al₂O₃. RPBE has no dispersion term, so can put a state that dispersion binds, as it does a large adsorbed molecule, far too high. The methods' agreement is therefore also counted without it."], "members": [{"member": "Hf(NMe₂)₄", "note": "Its own record lists a doubt. Its largest rise ends at a product far above its lowest.", "r²SCAN+rVV10": 1.98, "HSE06-D3(BJ)": 1.99, "rev-vdW-DF2": 1.82, "RPBE": 1.29, "ωB97M-V": 2.09}, {"member": "HfCp(NMe₂)₃", "r²SCAN+rVV10": 1.47, "HSE06-D3(BJ)": 1.5, "rev-vdW-DF2": 1.31, "RPBE": 1.42, "ωB97M-V": 1.62}], "agreement": {"margin": 0.03, "all methods but RPBE": {"on_each_member's_sign": {"agree": 2, "disagree": 0}, "on_each_pair's_order": {"agree": 1, "disagree": 0}}, "all methods": {"on_each_member's_sign": {"agree": 2, "disagree": 0}, "on_each_pair's_order": {"agree": 0, "disagree": 1}}, "HSE06-D3(BJ) against r²SCAN+rVV10": {"on_each_member's_sign": {"agree": 2, "disagree": 0}, "on_each_pair's_order": {"agree": 1, "disagree": 0}, "mean_difference": 0.02, "mean_absolute_difference_as_percent_of_the_mean_size": 1.2, "mean_absolute_difference_in_changes_between_members_as_percent_of_their_mean_size": 3.9}, "rev-vdW-DF2 against r²SCAN+rVV10": {"on_each_member's_sign": {"agree": 2, "disagree": 0}, "on_each_pair's_order": {"agree": 1, "disagree": 0}, "mean_difference": -0.16, "mean_absolute_difference_as_percent_of_the_mean_size": 9.3, "mean_absolute_difference_in_changes_between_members_as_percent_of_their_mean_size": 0.0}, "ωB97M-V against r²SCAN+rVV10": {"on_each_member's_sign": {"agree": 2, "disagree": 0}, "on_each_pair's_order": {"agree": 1, "disagree": 0}, "mean_difference": 0.13, "mean_absolute_difference_as_percent_of_the_mean_size": 7.5, "mean_absolute_difference_in_changes_between_members_as_percent_of_their_mean_size": 7.8}, "RPBE against r²SCAN+rVV10": {"on_each_member's_sign": {"agree": 2, "disagree": 0}, "on_each_pair's_order": {"agree": 0, "disagree": 1}, "mean_difference": -0.37, "mean_absolute_difference_as_percent_of_the_mean_size": 21.4, "mean_absolute_difference_in_changes_between_members_as_percent_of_their_mean_size": 125.5}}}, {"quantity": "the reaction energy, in eV", "methods_and_checks": ["Plane-wave PAW DFT on slabs in the DFT code, with no zero-point terms. A learned potential proposed the structures, r²SCAN+rVV10 converged them, and any other method is a single point on those. This sort of step missed our check against measurements. Against 4 measured apparent activation energies, of silanes with silica's OH and of water with Al–CH₃, with zero-point terms added, r²SCAN+rVV10 was off by 0.27 eV on average (31% of their mean size), and too low in 2. On the same structures the error was 0.26 eV (30%) in HSE06-D3(BJ), 0.28 eV (33%) in rev-vdW-DF2, 0.48 eV (56%) in RPBE. Of 5 differences over 0.3 eV between those cases, r²SCAN+rVV10 had the right sign in 3, and was off by 0.45 eV (55%) on average. One reference was measured in supercritical CO₂, and one is our slope through two measured rates. No barrier of a metal precursor, or on a nitride, was checked. As a rough test of energies, one molecule's ligand exchanges in r²SCAN+rVV10 released this share of a whole cycle's measured heat, which includes the film's condensation: 72% for Al₂O₃. RPBE has no dispersion term, so can put a state that dispersion binds, as it does a large adsorbed molecule, far too high. The methods' agreement is therefore also counted without it."], "members": [{"member": "Hf(NMe₂)₄", "note": "Its own record lists a doubt. Its largest rise ends at a product far above its lowest.", "r²SCAN+rVV10": 1.1, "HSE06-D3(BJ)": 1.1, "rev-vdW-DF2": 0.88, "RPBE": -0.19, "ωB97M-V": 1.16}, {"member": "HfCp(NMe₂)₃", "r²SCAN+rVV10": 1.47, "HSE06-D3(BJ)": 1.5, "rev-vdW-DF2": 1.24, "RPBE": -0.09, "ωB97M-V": 1.62}], "agreement": {"margin": 0.03, "all methods but RPBE": {"on_each_member's_sign": {"agree": 2, "disagree": 0}, "on_each_pair's_order": {"agree": 1, "disagree": 0}}, "all methods": {"on_each_member's_sign": {"agree": 0, "disagree": 2}, "on_each_pair's_order": {"agree": 1, "disagree": 0}}, "HSE06-D3(BJ) against r²SCAN+rVV10": {"on_each_member's_sign": {"agree": 2, "disagree": 0}, "on_each_pair's_order": {"agree": 1, "disagree": 0}, "mean_difference": 0.015, "mean_absolute_difference_as_percent_of_the_mean_size": 1.2, "mean_absolute_difference_in_changes_between_members_as_percent_of_their_mean_size": 8.1}, "rev-vdW-DF2 against r²SCAN+rVV10": {"on_each_member's_sign": {"agree": 2, "disagree": 0}, "on_each_pair's_order": {"agree": 1, "disagree": 0}, "mean_difference": -0.225, "mean_absolute_difference_as_percent_of_the_mean_size": 17.5, "mean_absolute_difference_in_changes_between_members_as_percent_of_their_mean_size": 2.7}, "ωB97M-V against r²SCAN+rVV10": {"on_each_member's_sign": {"agree": 2, "disagree": 0}, "on_each_pair's_order": {"agree": 1, "disagree": 0}, "mean_difference": 0.105, "mean_absolute_difference_as_percent_of_the_mean_size": 8.2, "mean_absolute_difference_in_changes_between_members_as_percent_of_their_mean_size": 24.3}, "RPBE against r²SCAN+rVV10": {"on_each_member's_sign": {"agree": 0, "disagree": 2}, "on_each_pair's_order": {"agree": 1, "disagree": 0}, "mean_difference": -1.43, "mean_absolute_difference_as_percent_of_the_mean_size": 110.9, "mean_absolute_difference_in_changes_between_members_as_percent_of_their_mean_size": 73.0}}}]}